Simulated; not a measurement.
{"formula": "La2ScCu2", "space_group": "P4/mbm", "property": "relaxed structure and formation energy", "method": {"name": "r²SCAN", "program": "dft", "known_error": "On alloys and other crystals with few anions or none in our tests, it missed measured formation enthalpies by 0.05 eV per atom and volumes by 1.5% on average. Its competing phases and elements may have used any of our builds. Put on one zero, their energies agreed within 0.13 meV per atom in nine of ten, but about one magnetic run in fifty ended in another state."}, "notes": ["DFT took every step of the relaxation. No distortion of lower symmetry was looked for, except any that an order of spins or orbitals brings, so the crystal may be unstable against one.", "The hull is built from a list of measured and predicted phases of these elements, in the same method. Most of those were relaxed by a learned potential and then loosely by DFT, which in a few left the potential's cell as it was.", "In our tests the cohesive energies of 22 transition metals missed by 0.4 eV per atom on average, and a compound carries its elements' errors in proportion.", "The states at the Fermi level are averaged over about 0.1 eV.", "The formation energy is relative to double hcp La, hcp Sc (ferromagnetic in r²SCAN, unlike the real metal; the moments lower that metal by about 40 meV per Sc atom) and fcc Cu.", "Our list of phases has no other structure of this formula, so none was compared."], "caution": "Some of these results are doubtful; see the notes after them.", "structure": {"cell": {"a": 7.974, "c": 3.864}, "sites": [["La", "4g", 0.1787, 0.6787, 0], ["Sc", "2b", 0, 0, 0.5], ["Cu", "4h", 0.3823, 0.8823, 0.5]], "relaxed_in": "r²SCAN", "before_relaxation": {"source": "a calculated one from the Alexandria database", "space_group": "P4/mbm", "cell": {"a": 7.97, "c": 3.891}, "sites": [["La", "4g", 0.1805, 0.6805, 0], ["Sc", "2b", 0, 0, 0.5], ["Cu", "4h", 0.3822, 0.8822, 0.5]]}}, "values": {"formation_energy_eV_per_atom": -0.08, "energy_above_hull_meV_per_atom": 97, "cohesive_energy_eV_per_atom": 4.02, "band_gap_eV": 0.0, "states_at_fermi_level_per_eV_per_atom": 1.01, "unenhanced_sommerfeld_coefficient_mJ_per_K2_per_mol_of_atoms": 2.38, "density_g_per_cm3": 6.08, "volume_Å3_per_atom": 24.57, "magnetic_order": "none", "dimensions_of_bonding": 3, "is_polar": false, "nearest_neighbours_Å": {"Cu–Cu": 2.65, "La–Cu": 3.0, "Sc–Cu": 3.19}, "neighbours": {"La": "6 Cu (2 at 3.00 and 4 at 3.09 Å), 4 Sc at 3.51 Å and 2 La at 3.86 Å", "Sc": "4 Cu at 3.19 Å, 8 La at 3.51 Å and 2 Sc at 3.86 Å", "Cu": "1 Cu at 2.65 Å, 6 La (2 at 3.00 and 4 at 3.09 Å) and 2 Sc at 3.19 Å"}, "lowest_mixture_of_other_formulas": [{"formula": "La2Cu", "space_group": "Pnma", "share_of_atoms": 0.6, "formation_energy_eV_per_atom": -0.115, "structure_is_by_analogy": true}, {"formula": "ScCu", "space_group": "Pm-3m", "share_of_atoms": 0.4, "formation_energy_eV_per_atom": -0.27, "structure_is_from": "the Materials Project"}], "energy_above_that_mixture_meV_per_atom": 97}, "notes_on_the_results": {"notes": ["Started from a learned potential's guess instead, DFT relaxes the crystal into another form, which isn't clearly lower.", "No lower state came from starting with parallel or opposed spins."]}, "run_times": {"relaxation_and_ground_state": ["The learned potential PET-MAD, first guess at the structure, which DFT may not use (10 atoms): 15 s on 4 vCPUs (Intel Xeon).", "r²SCAN single point, 21 runs: from 12 s (10 atoms, 45 k-points, spin-polarised) to 2.0 min (20 atoms, 64 k-points, spin-polarised, light settings) on 4 vCPUs, summing to 12 min.", "r²SCAN single point, 11 runs (spin-polarised, light settings): from 13 s (20 atoms, 4×4×4 k-mesh) to 59 s (20 atoms, 96 k-points) on 16 vCPUs, summing to 5.0 min.", "r²SCAN relaxation, 4 runs (10 atoms, 160 k-points): from 9 s (5 steps) to 36 s (spin-polarised, 8 steps) on 16 vCPUs (Intel Xeon), summing to 84 s.", "r²SCAN relaxation (10 atoms, 72 k-points, 3 steps): 10 s on 4 vCPUs (AMD EPYC).", "r²SCAN single point with band energies (10 atoms, 180 k-points, bands at 118 k-points): 21 s on 16 vCPUs (Intel Xeon).", "Together these used 2.6 vCPU-hours."]}}